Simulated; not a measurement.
{"formula": "C40H20F10O6", "space_group": "P-1", "property": "Bader charges", "method": {"name": "r²SCAN+rVV10, with Bader's analysis of the density", "program": "our DFT code", "known_error": "In our tests on over 100 crystals, our DFT code's and VASP's mean charges of an element differed by 0.01 e in the median, and by about 0.3 e at most, in perchlorates, where our DFT code's match a calculation with all the electrons."}, "notes": ["Sites are numbered by element in the order of the structure's list, and are given only where an element's atoms differ by 0.05 e or more.", "A Bader charge is not an oxidation state: in a salt it's usually smaller, and in an alloy it also counts how the atoms share the space.", "Our own script averages the atoms' charges, and gives any maximum of the density on a bond between two like atoms of a non-metal or metalloid to those atoms.", "The remaining notes are on the crystal's structure and ground state.", "In a crystal of molecules, the gap in r²SCAN+rVV10 was typically 35 to 45% narrower than by G₀W₀ in our tests."], "structure": {"cell": {"a": 6.726, "b": 7.105, "c": 17.091, "alpha": 91.18, "beta": 89.5, "gamma": 109.56}, "sites": [["C", "2i", 0.0436, 0.1406, 0.0637], ["C", "2i", 0.0916, 0.2683, 0.1303], ["C", "2i", 0.1119, 0.8651, 0.9926], ["C", "2i", 0.1317, 0.3706, 0.1897], ["C", "2i", 0.1617, 0.459, 0.3309], ["C", "2i", 0.1519, 0.0042, 0.0538], ["C", "2i", 0.165, 0.511, 0.2522], ["C", "2i", 0.1839, 0.6009, 0.3904], ["C", "2i", 0.197, 0.7119, 0.2345], ["C", "2i", 0.2094, 0.7985, 0.3716], ["C", "2i", 0.2189, 0.8532, 0.2931], ["C", "2i", 0.2161, 0.8967, 0.5053], ["C", "2i", 0.2496, 0.7392, 0.9902], ["C", "2i", 0.2872, 0.2452, 0.7145], ["C", "2i", 0.3009, 0.278, 0.7949], ["C", "2i", 0.3174, 0.4052, 0.6657], ["C", "2i", 0.3436, 0.4669, 0.8283], ["C", "2i", 0.3509, 0.5027, 0.9147], ["C", "2i", 0.3637, 0.5965, 0.6972], ["C", "2i", 0.3778, 0.6251, 0.7775], ["H", "2i", 0.0646, 0.7845, 0.5201], ["H", "2i", 0.1388, 0.3053, 0.3457], ["H", "2i", 0.1802, 0.5568, 0.4508], ["H", "2i", 0.2045, 0.753, 0.1736], ["H", "2i", 0.2405, 1.007, 0.2794], ["H", "2i", 0.2338, 1.0341, 0.5379], ["H", "2i", 0.2749, 0.0084, 0.0948], ["H", "2i", 0.3442, 0.8418, 0.5201], ["H", "2i", 0.3114, 0.3632, 0.946], ["H", "2i", 0.5064, 0.6, 0.9336], ["O", "2i", 0.1981, 0.6002, 0.933], ["O", "2i", 0.2236, 0.9459, 0.4248], ["O", "2i", 0.3957, 0.7632, 0.0348], ["F", "2i", 0.2395, 0.0608, 0.6846], ["F", "2i", 0.2688, 0.1202, 0.84], ["F", "2i", 0.3034, 0.377, 0.5882], ["F", "2i", 0.3955, 0.7501, 0.6497], ["F", "2i", 0.4264, 0.8111, 0.8065]], "relaxed_in": "r²SCAN+rVV10", "starting_structure": "a measured one from the Crystallography Open Database"}, "values": {"mean_charges_e": {"C": 0.31, "H": 0.07, "O": -1.17, "F": -0.67}, "charges_of_unlike_sites_e": {"C1": 0.11, "C2": -0.15, "C3": 0.01, "C4": -0.19, "C5": -0.02, "C6": 0.0, "C7": 0.1, "C8": -0.03, "C9": -0.02, "C10": 0.53, "C11": 0.0, "C12": 0.46, "C13": 1.65, "C14": 0.65, "C15": 0.61, "C16": 0.63, "C17": 0.1, "C18": 0.46, "C19": 0.64, "C20": 0.6, "H1": 0.03, "H2": 0.07, "H3": 0.06, "H4": 0.08, "H5": 0.07, "H6": 0.07, "H7": 0.1, "H8": 0.05, "H9": 0.1, "H10": 0.1, "O1": -1.14, "O2": -1.16, "O3": -1.22}, "mean_basin_volumes_Å3": {"C": 9.3, "H": 6.5, "O": 15.3, "F": 15.6}}, "ground_state": {"method": "r²SCAN+rVV10", "program": "our DFT code", "energy_above_hull_meV_per_atom": 379, "magnetic_order": "none"}, "notes_on_the_results": {"notes": ["The basins leave out 3% of the cell, where the density is under 0.001 electrons per bohr³.", "The remaining notes are on the crystal's structure and ground state.", "Its volume ends 7% smaller than in the measured structure from which it began. The calculation leaves out thermal and zero-point expansion."]}, "run_times": {"this_property": ["Our DFT code, r²SCAN+rVV10 single point with Bader charges (76 atoms, 60 k-points): 67 s on 16 vCPUs (Intel Xeon)."]}}